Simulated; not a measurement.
{"title": "Bi dissolved in RhAl", "series": ["Bi in intermetallic compounds, on a host atom's site", "Guests in RhAl, on the Al site", "Guests in RhAl, on the Rh site"], "method": "Plane-wave PAW DFT in our DFT code, in a neutral periodic cell of the ideal crystal, of fixed size, at 0 K, with no zero-point energy or spin–orbit coupling. The learned potential PET-OMat-S 1.0 proposed starting structures, and gives none of the values. r²SCAN relaxed them with quicker settings: a 2×2×2 k-mesh, a smearing of 0.2 eV, coarser grids, larger cores for a host's late metals, and plane waves that fade out around 390 eV. r²SCAN's energies are single points at those structures, on a 8×8×8 mesh (interpolated from a coarser one) with that cutoff at 450 eV and a search for lower electronic and magnetic states, and are extrapolated from a smearing of 0.1 eV to none. PBEsol, RPBE and optB86b-vdW gave single points on the coarse mesh, with spin only where r²SCAN has moments and with those structures stretched to each one's own lattice, and take r²SCAN's correction for the mesh.", "definitions": "A solution energy is that of putting one guest atom in the crystal, and is positive where that costs energy. The guest comes from rhombohedral Bi. A removed host atom goes to a reservoir at either of two limits. Each is where the host meets that pure element (face-centred cubic Rh; face-centred cubic Al) or, if that comes first, where the other element's vacancies cost nothing. Each method has its own limits, which are named as in r²SCAN. These are outer bounds, which ignore antisites, the host's other compounds and any that the guest would form. A relaxation volume is by how much the defect would swell a free crystal, from the cell's pressure. The strain energy is roughly what that swelling would take off the solution energy, and hasn't been taken off. A route's highest saddle includes the making of any vacancy, and so is its activation energy in equilibrium, along its easiest direction. Routes and sites that aren't listed aren't compared, and may be lower.", "known_errors": "These solution energies haven't been checked against measurements. In compounds, activation energies were on average 51% off the measured ones, and 9 of 10 were too high. That misses our mark for the values. In tests, a final mesh 1.6 times as dense moved 9 solution energies by 0.03 eV on average (0.9% of their size, and 0.06 eV at most). Cells of twice the size moved 15 solution energies by 0.05 eV on average (1.4% of their size, and 0.19 eV at most). VASP in our DFT code's place moved 9 solution energies by 0.01 eV on average (0.3% of their size, and 0.03 eV at most).", "doubts": ["Some of these results are doubtful; see the notes after them."], "host": {"name": "RhAl", "structure": "CsCl type", "space_group": "Pm-3m (221)", "r²SCAN lattice constants, Å": [2.979, 2.979, 2.979], "r²SCAN bulk modulus, GPa": 213, "supercell": "108 sites, at least 12.64 Å from their images", "formation energy, eV per atom": {"r²SCAN": -1.16, "PBEsol": -1.09, "RPBE": -1.06, "optB86b-vdW": -1.07}, "r²SCAN mean Bader charges, e": {"Rh": -2.15, "Al": 2.15}, "r²SCAN chemical potentials, in eV from the pure elements'": {"Rh-rich (where Al vacancies cost nothing)": {"Rh": -0.2, "Al": -2.13}, "Al-rich (where Rh vacancies cost nothing)": {"Rh": -1.98, "Al": -0.34}}}, "sites": {"on the Rh site": {"solution energy, eV": {"against pure Rh": {"r²SCAN": 6.86, "PBEsol": 6.24, "RPBE": 6.15, "optB86b-vdW": 6.27}, "Rh-rich (where Al vacancies cost nothing)": {"r²SCAN": 6.65, "PBEsol": 6.24, "RPBE": 5.92, "optB86b-vdW": 6.15}, "Al-rich (where Rh vacancies cost nothing)": {"r²SCAN": 4.87, "PBEsol": 4.31, "RPBE": 4.33, "optB86b-vdW": 4.42}}, "agreement": "r²SCAN, PBEsol, RPBE and optB86b-vdW put its value against pure Rh from 6.15 to 6.86 eV, a spread of 10% of r²SCAN's value.", "in r²SCAN": {"guest's nearest atoms' distances, Å": {"Al": [2.75, 2.75, 2.76, 2.76, 2.76, 2.76, 2.76, 2.76], "Rh": [3.0, 3.01, 3.01, 3.01, 3.01, 3.01]}, "guest's Bader charge, e": -0.71, "guest's Bader volume, Å³": 22.5, "guest's moment, μB": 0.0, "relaxation volume, Å³": 17.6, "those distances in the perfect crystal, Å": {"Al": [2.58, 2.58, 2.58, 2.58, 2.58, 2.58, 2.58, 2.58], "Rh": [2.98, 2.98, 2.98, 2.98, 2.98, 2.98]}, "guest's distance from the site, Å": 0.01, "largest move of a host atom, Å": 0.18, "strain energy of the fixed cell, eV": 0.14, "atoms around the guest (x y z from it, Å)": "Al -1.59 -1.59 1.59; Al -1.59 -1.59 -1.59; Al 1.59 -1.59 1.59; Al 1.59 -1.59 -1.59; Al -1.59 1.59 1.59; Al -1.59 1.59 -1.59; Al 1.59 1.59 1.59; Al 1.59 1.59 -1.59; Rh 0.00 -3.00 0.00; Rh -3.01 0.00 0.00; Rh 3.01 0.00 0.00; Rh 0.00 0.00 3.01; Rh 0.00 3.01 0.00; Rh 0.00 0.00 -3.01"}}, "on the Al site": {"solution energy, eV": {"against pure Al": {"r²SCAN": 5.25, "PBEsol": 4.79, "RPBE": 4.82, "optB86b-vdW": 4.87}, "Rh-rich (where Al vacancies cost nothing)": {"r²SCAN": 3.12, "PBEsol": 2.61, "RPBE": 2.93, "optB86b-vdW": 2.85}, "Al-rich (where Rh vacancies cost nothing)": {"r²SCAN": 4.9, "PBEsol": 4.55, "RPBE": 4.51, "optB86b-vdW": 4.58}}, "agreement": "r²SCAN, PBEsol, RPBE and optB86b-vdW put its value against pure Al from 4.79 to 5.25 eV, a spread of 9% of r²SCAN's value.", "in r²SCAN": {"guest's nearest atoms' distances, Å": {"Rh": [2.66, 2.66, 2.66, 2.66, 2.66, 2.66, 2.66, 2.66], "Al": [3.06, 3.06, 3.06, 3.06, 3.06, 3.06]}, "guest's Bader charge, e": 0.44, "guest's Bader volume, Å³": 16.6, "guest's moment, μB": 0.0, "relaxation volume, Å³": 13.3, "those distances in the perfect crystal, Å": {"Rh": [2.58, 2.58, 2.58, 2.58, 2.58, 2.58, 2.58, 2.58], "Al": [2.98, 2.98, 2.98, 2.98, 2.98, 2.98]}, "guest's distance from the site, Å": 0.0, "largest move of a host atom, Å": 0.08, "strain energy of the fixed cell, eV": 0.08, "atoms around the guest (x y z from it, Å)": "Rh -1.53 1.53 1.53; Rh 1.53 -1.53 -1.53; Rh -1.54 -1.53 1.53; Rh 1.53 -1.54 1.53; Rh 1.53 1.53 -1.53; Rh -1.54 -1.53 -1.53; Rh -1.53 1.54 -1.53; Rh 1.53 1.54 1.53; Al 3.06 0.00 0.00; Al 0.00 -3.06 0.00; Al 0.00 0.00 3.06; Al 0.00 3.06 0.00; Al -3.06 0.00 0.00; Al 0.00 0.00 -3.06"}}}, "compared": {"Rh-rich (where Al vacancies cost nothing)": {"lowest of these sites": {"r²SCAN": "Al site", "PBEsol": "Al site", "RPBE": "Al site", "optB86b-vdW": "Al site"}, "each route's highest saddle over the guest on its lowest site, or in a pair with a vacancy where that lies lower, eV": {"by Rh vacancies": {"r²SCAN": 9.21, "PBEsol": 9.3, "RPBE": 7.99, "optB86b-vdW": 8.6}, "by Al vacancies": {"r²SCAN": 2.32, "PBEsol": 2.21, "RPBE": 2.02, "optB86b-vdW": 2.05}}, "such a pair's depth under the lowest site, with its vacancy paid for and with no clusters, eV": {"on Al sites": {"r²SCAN": 0.88, "PBEsol": 0.76, "RPBE": 0.76, "optB86b-vdW": 0.78}}, "lowest of these routes": {"r²SCAN": "by Al vacancies", "PBEsol": "by Al vacancies", "RPBE": "by Al vacancies", "optB86b-vdW": "by Al vacancies"}}, "Al-rich (where Rh vacancies cost nothing)": {"lowest of these sites": {"r²SCAN": "Rh site", "PBEsol": "Rh site", "RPBE": "Rh site", "optB86b-vdW": "Rh site"}, "each route's highest saddle over the guest on its lowest site, or in a pair with a vacancy where that lies lower, eV": {"by Rh vacancies": {"r²SCAN": 3.4, "PBEsol": 3.36, "RPBE": 3.01, "optB86b-vdW": 3.17}, "by Al vacancies": {"r²SCAN": 3.64, "PBEsol": 4.02, "RPBE": 3.39, "optB86b-vdW": 3.54}}, "such a pair's depth under the lowest site, with its vacancy paid for and with no clusters, eV": {"on Rh sites": {"r²SCAN": 0.39, "PBEsol": 0.39, "RPBE": 0.36, "optB86b-vdW": 0.38}}, "lowest of these routes": {"r²SCAN": "by Rh vacancies", "PBEsol": "by Rh vacancies", "RPBE": "by Rh vacancies", "optB86b-vdW": "by Rh vacancies"}}}, "notes_on_the_results": {"doubts": ["In r²SCAN the guest and a vacancy on the Rh sites still attract by 0.39 eV when 5.16 Å apart. If that comes from the cell's size, that site's solution, binding and activation energies are off by up to as much.", "The route by Rh vacancies has doubts, which its own record lists.", "The route by Al vacancies has doubts, which its own record lists."]}, "run_times": ["r²SCAN relaxation of the perfect supercell, in our DFT code (108 atoms): 87 s on 16 vCPUs (AMD EPYC).", "r²SCAN single points at the full cutoff, on the fine mesh with a search for lower electronic states, and on the coarse mesh, in our DFT code, 3 runs (108 atoms): 45 to 49 s each on one H100.", "single points in PBEsol, RPBE, optB86b-vdW, in our DFT code, 3 runs (108 atoms): 10 to 12 s each on one H100.", "relaxations of a reference crystal or molecule in each functional, in our DFT code, 8 runs (1 to 6 atoms): 5 to 60 s each on 8 vCPUs (AMD EPYC).", "a search for single sites' forms with the learned potential PET-OMat-S 1.0, which only proposes structures, 2 runs (108 atoms): 47 to 50 s each on 4 vCPUs (AMD EPYC).", "r²SCAN relaxations of one site, in our DFT code, 2 runs (108 atoms): 43 to 48 s each on 8 vCPUs (AMD EPYC 9755)."]}